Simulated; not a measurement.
{"material": "AuAl", "structure_type": "space group P2_1/m", "space_group": "P2_1/m (11)", "method": "Plane-wave PAW DFT, on a perfect, fully ordered crystal. r²SCAN, PBEsol and RPBE each relaxed it at 0 K within its space group, and searched its primitive cell for a lower electronic or magnetic state. Each keeps its own lattice. The main method is r²SCAN, whose lattice and moments any further method takes, with no such search. Spin–orbit coupling is left out unless it's named. Each film or square line is a flawless single crystal at 295 K, with the bulk's bands, and with walls that are assumed to scatter every electron diffusely. Grain boundaries, liners, surface states and confinement are left out, so the narrowest widths only show that model's limit. It's solved in the relaxation-time approximation, in which each state takes the transport time of the nearest patch of the Fermi surface in the bulk's full Boltzmann solution for scattering by phonons. A mean is over 192 evenly spread orientations, as for long grains in series.", "lab_check": "This model passed its lab check on elemental metals' films. With diffuse faces the main method differed from 16 measured rises in resistivity of thin single-crystal films, of 6 elemental metals and nearly all from one laboratory, by 39% on average (12 too low), where our limit for passing is 50%, and gave about half of the one magnet's. It differed from 12 less certain values by a factor of 1.5 on average. An earlier study of this model missed a stricter limit on more films. Lines are unchecked. No compound has a firm check.", "conventional_cell_by_method": {"r²SCAN": {"a_A": 6.3251, "b_A": 3.4262, "c_A": 6.3448, "beta_deg": 92.23}, "PBEsol": {"a_A": 6.325, "b_A": 3.3436, "c_A": 6.3974, "beta_deg": 92.92}, "RPBE": {"a_A": 6.4464, "b_A": 3.4502, "c_A": 6.4727, "beta_deg": 92.14}}, "primitive_cell_in_r²SCAN": {"vectors_A": [[6.3251, 0.0, 0.0], [0.0, 3.4262, 0.0], [-0.2469, 0.0, 6.3399]], "fractional_sites": [["Al", 0.9211, 0.75, 0.8205], ["Al", 0.0789, 0.25, 0.1795], ["Al", 0.5538, 0.75, 0.3221], ["Al", 0.4462, 0.25, 0.6779], ["Au", 0.3095, 0.75, 0.9806], ["Au", 0.6905, 0.25, 0.0194], ["Au", 0.1875, 0.75, 0.5037], ["Au", 0.8125, 0.25, 0.4963]]}, "largest_difference_from_a_fuller_solution_on_the_Cartesian_axes_at_5_to_20_nm_percent": {"r²SCAN": 2.6, "PBEsol": 2.8, "RPBE": 2.4, "r²SCAN with spin–orbit coupling": 2.6}, "widths_nm": [2, 3, 4, 5, 7, 10, 15, 20, 30, 50], "mean_resistivity_uohm_cm": {"r²SCAN": {"bulk": 13.6, "film": [49.2, 38.5, 32.8, 29.2, 24.9, 21.5, 18.8, 17.5, 16.1, 15.0], "line": [91.8, 66.1, 53.1, 45.2, 36.1, 29.2, 23.8, 21.1, 18.5, 16.4]}, "PBEsol": {"bulk": 11.9, "film": [45.7, 35.6, 30.2, 26.8, 22.8, 19.6, 17.0, 15.6, 14.3, 13.3], "line": [87.6, 62.7, 50.1, 42.5, 33.7, 27.1, 21.9, 19.2, 16.6, 14.6]}, "RPBE": {"bulk": 13.8, "film": [48.7, 38.2, 32.5, 29.0, 24.8, 21.5, 18.9, 17.6, 16.2, 15.2], "line": [90.5, 65.3, 52.5, 44.7, 35.8, 29.0, 23.8, 21.1, 18.5, 16.5]}, "r²SCAN with spin–orbit coupling": {"bulk": 15.6, "film": [52.5, 41.3, 35.4, 31.7, 27.2, 23.8, 21.0, 19.6, 18.2, 17.1], "line": [96.0, 69.5, 56.1, 48.0, 38.7, 31.6, 26.1, 23.3, 20.6, 18.5]}}, "least_and_most_of_the_orientations_tried_in_r²SCAN_uohm_cm": {"film": {"5 nm": [12.4, 42.0], "10 nm": [10.2, 29.5], "20 nm": [9.12, 23.1]}, "line": {"5 nm": [19.8, 58.2], "10 nm": [13.8, 37.3], "20 nm": [10.8, 26.8]}}, "by_top_face_in_r²SCAN_uohm_cm": {"(001), with the current along [010]": {"film": {"5 nm": 25.1, "10 nm": 20.1, "20 nm": 17.3}, "line": {"5 nm": 37.4, "10 nm": 25.8, "20 nm": 20.0}}, "(001), with the current at right angles to [010]": {"film": {"5 nm": 30.8, "10 nm": 25.0, "20 nm": 21.8}, "line": {"5 nm": 42.1, "10 nm": 30.9, "20 nm": 24.8}}, "(100), with the current along [010]": {"film": {"5 nm": 24.5, "10 nm": 19.5, "20 nm": 16.8}, "line": {"5 nm": 37.5, "10 nm": 25.9, "20 nm": 20.0}}, "(100), with the current at right angles to [010]": {"film": {"5 nm": 12.4, "10 nm": 10.2, "20 nm": 9.12}, "line": {"5 nm": 19.8, "10 nm": 13.8, "20 nm": 10.8}}, "(010), with the current along [100]": {"film": {"5 nm": 29.7, "10 nm": 24.4, "20 nm": 21.5}, "line": {"5 nm": 42.1, "10 nm": 30.9, "20 nm": 24.8}}, "(010), with the current at right angles to [100]": {"film": {"5 nm": 15.0, "10 nm": 11.6, "20 nm": 9.79}, "line": {"5 nm": 19.9, "10 nm": 13.9, "20 nm": 10.9}}, "(110), with the current along [001]": {"film": {"5 nm": 14.7, "10 nm": 11.4, "20 nm": 9.66}, "line": {"5 nm": 19.8, "10 nm": 13.9, "20 nm": 10.9}}, "(110), with the current at right angles to [001]": {"film": {"5 nm": 40.6, "10 nm": 29.0, "20 nm": 23.0}, "line": {"5 nm": 56.7, "10 nm": 36.5, "20 nm": 26.5}}, "(101), with the current along [010]": {"film": {"5 nm": 26.3, "10 nm": 20.4, "20 nm": 17.3}, "line": {"5 nm": 37.7, "10 nm": 26.0, "20 nm": 20.1}}, "(101), with the current at right angles to [010]": {"film": {"5 nm": 32.5, "10 nm": 23.1, "20 nm": 17.8}, "line": {"5 nm": 42.4, "10 nm": 27.7, "20 nm": 20.0}}, "(011), with the current along [100]": {"film": {"5 nm": 30.5, "10 nm": 24.9, "20 nm": 21.7}, "line": {"5 nm": 42.1, "10 nm": 30.9, "20 nm": 24.8}}, "(011), with the current at right angles to [100]": {"film": {"5 nm": 21.3, "10 nm": 15.7, "20 nm": 12.6}, "line": {"5 nm": 27.5, "10 nm": 18.6, "20 nm": 14.0}}, "(111), with the current along [1-10]": {"film": {"5 nm": 39.2, "10 nm": 28.4, "20 nm": 22.7}, "line": {"5 nm": 57.1, "10 nm": 36.7, "20 nm": 26.6}}, "(111), with the current at right angles to [1-10]": {"film": {"5 nm": 19.8, "10 nm": 14.7, "20 nm": 12.0}, "line": {"5 nm": 27.2, "10 nm": 18.2, "20 nm": 13.6}}}, "mean_resistivity_of_a_10_nm_line": {"range_across_methods_as_percent_of_their_mean": 15.0, "over_copper's_in_the_same_functional": {"r²SCAN": 3.6, "PBEsol": 3.37, "RPBE": 3.35, "r²SCAN with spin–orbit coupling": 3.89}}, "mean_resistivity_of_a_5_nm_line": {"range_across_methods_as_percent_of_their_mean": 12.0, "over_copper's_in_the_same_functional": {"r²SCAN": 3.11, "PBEsol": 2.96, "RPBE": 2.9, "r²SCAN with spin–orbit coupling": 3.31}}, "run_times": ["r²SCAN relaxation of the crystal, with a search for lower electronic states, in the DFT code (8 atoms): 30 s on one H200.", "PBEsol relaxation of the crystal, with a search for lower electronic states, in the DFT code (8 atoms): 122 s on 32 vCPUs (AMD EPYC).", "RPBE relaxation of the crystal, with a search for lower electronic states, in the DFT code (8 atoms): 124 s on 32 vCPUs (AMD EPYC).", "r²SCAN phonons and phonon-limited resistivity, in the DFT code (8 atoms): 1,414 s on 32 vCPUs (AMD EPYC).", "PBEsol phonons and phonon-limited resistivity, in the DFT code (8 atoms): 997 s on 32 vCPUs (AMD EPYC).", "RPBE phonons and phonon-limited resistivity, in the DFT code (8 atoms): 1,088 s on 32 vCPUs (AMD EPYC).", "r²SCAN with spin–orbit coupling phonons and phonon-limited resistivity, in the DFT code (8 atoms): 12,451 s on 32 vCPUs (AMD EPYC)."]}